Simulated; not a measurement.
{"material": "amorphous Ca₂La₂O₅ on 4H-SiC", "family": "amorphous insulators on GaN and silicon carbide", "design": {"channel": "4H-SiC", "host": "Ca", "guest": "La", "share": 0.5, "nitrogen": 0}, "what": "one cell of amorphous Ca₂La₂O₅", "formula": "Ca22La22O55", "method": "Quenched from the melt with the learned potential PET-MAD, which also gave the vibrations, and relaxed with its cell in r²SCAN (our DFT code). The gap with vibrations is from one snapshot, so its difference from the gap at rest is noisy. A gap is at Γ. It passes over one filled level for every 20 anions, and up to as many empty ones that are spread over fewer than ten atoms. The optical permittivity is from r²SCAN in VASP.", "check_against_measurements": {"summary": "Barriers for holes were compared with 18 photoemission values from three groups, mostly of simple oxides on GaN. A change of insulator within one group's values was 0.63 eV off, against 1.03 eV for predicting no change, but among the metal oxides alone it was hardly better than predicting no change. Barriers for electrons failed the same check (1.6 eV off, no better than no change), and oxynitrides, the interface's own dipole and the other properties are unchecked.", "properties": {"barrier for holes": {"bar": "missed, with an error in a change of 0.63 eV, where 0.5 was allowed and predicting no change gives 1.03", "least_change_taken_as_resolved": "0.65 eV"}}, "failed": {"barrier for electrons": "an error in a change of 1.63 eV, against a bar of 0.50 and 1.60 for predicting no change"}}, "known_limit": "Against 12 measured cases on GaN and SiC, ten of this method's conduction edges were within about 0.8 eV, as often high as low. MgO's was about 3 eV too low, and that of an oxide of Al and Ti 1.5 eV too high. So a change in the barrier for electrons between insulators was no better than predicting none.", "caveats": ["By our own rule, a cell is partly crystallised if its cations' strongest Bragg peak is over half a perfect crystal's. Glassy ones have 0.15 to 0.4 of it, and some lie between.", "The hybrid's gaps of these glasses can miss those of real films by about 2 eV either way. Silica's is 9.9 eV against a measured 8.9 (Afanas'ev and Stesmans, 2000), and MgO's barriers on GaN are 2.3 eV for holes and 0.1 for electrons, against a measured 1.2 and 2.8 (Supardan and colleagues, 2019)."], "quench_ps": 13.8, "partly_crystallised": false, "density_g_cm3": 4.557, "optical_permittivity_zz": 3.69, "gap_ev": {"r2scan": 3.413, "hse06": 4.377, "dielectric_dependent_pbe0": 5.286, "dielectric_dependent_pbe0_with_vibrations": 5.18}, "cations": {"Ca": {"anions_around": 5.045, "median_bond_angstrom": 2.339}, "La": {"anions_around": 5.773, "median_bond_angstrom": 2.427}}, "largest_force_left_ev_angstrom": 0.036, "structure_from_learned_potential": {"lattice_angstrom": [[12.085, 0.0, 0.0], [0.0, 12.085, 0.0], [0.0, 0.0, 12.085]], "sites_fractional": [["La", 0.2237, 0.4732, 0.0015], ["La", 0.9977, 0.1028, 0.3964], ["O", 0.9456, 0.2239, 0.5534], ["Ca", 0.4554, 0.0144, 0.8099], ["Ca", 0.6062, 0.5484, 0.5801], ["O", 0.8101, 0.2555, 0.0216], ["La", 0.4817, 0.0437, 0.534], ["Ca", 0.8947, 0.3771, 0.6632], ["O", 0.1111, 0.5886, 0.8897], ["O", 0.3428, 0.9123, 0.4659], ["La", 0.1999, 0.75, 0.8115], ["O", 0.3028, 0.8608, 0.2229], ["La", 0.9228, 0.8412, 0.2716], ["Ca", 0.7999, 0.3543, 0.3863], ["O", 0.8006, 0.8682, 0.641], ["O", 0.0038, 0.7307, 0.1205], ["O", 0.538, 0.4184, 0.7146], ["La", 0.3951, 0.2731, 0.7225], ["O", 0.0339, 0.126, 0.9561], ["O", 0.5897, 0.9363, 0.4113], ["Ca", 0.732, 0.8335, 0.4735], ["Ca", 0.6446, 0.2834, 0.6149], ["La", 0.2165, 0.0978, 0.0046], ["O", 0.028, 0.0088, 0.6723], ["O", 0.1803, 0.8006, 0.6081], ["O", 0.8647, 0.5246, 0.3248], ["O", 0.5755, 0.4662, 0.9829], ["O", 0.8769, 0.5168, 0.8084], ["Ca", 0.4373, 0.5556, 0.8083], ["O", 0.7595, 0.3037, 0.7806], ["La", 0.3428, 0.531, 0.304], ["O", 0.649, 0.4215, 0.2863], ["Ca", 0.7244, 0.8951, 0.0646], ["O", 0.6906, 0.197, 0.4085], ["Ca", 0.1609, 0.2888, 0.2139], ["Ca", 0.6867, 0.6113, 0.2913], ["La", 0.9417, 0.3674, 0.9288], ["La", 0.2037, 0.7676, 0.0975], ["O", 0.3248, 0.663, 0.9755], ["Ca", 0.7148, 0.0375, 0.3188], ["O", 0.014, 0.7826, 0.7922], ["O", 0.7426, 0.8028, 0.243], ["La", 0.5367, 0.2667, 0.3231], ["Ca", 0.9849, 0.8276, 0.6117], ["Ca", 0.2029, 0.9852, 0.5752], ["Ca", 0.3777, 0.7678, 0.5965], ["O", 0.1845, 0.623, 0.2442], ["O", 0.3582, 0.68, 0.4304], ["O", 0.0613, 0.3938, 0.0862], ["O", 0.0487, 0.3379, 0.7764], ["O", 0.5688, 0.1429, 0.7236], ["O", 0.9754, 0.2765, 0.3005], ["O", 0.0975, 0.9259, 0.3739], ["O", 0.7514, 0.4343, 0.5564], ["O", 0.8521, 0.5129, 0.0498], ["O", 0.3731, 0.4677, 0.1273], ["La", 0.4428, 0.3056, 0.0179], ["Ca", 0.2555, 0.0194, 0.3139], ["O", 0.1287, 0.1049, 0.1883], ["O", 0.6874, 0.6605, 0.4671], ["La", 0.9868, 0.5411, 0.1926], ["O", 0.2257, 0.3315, 0.6179], ["O", 0.1577, 0.1413, 0.4746], ["O", 0.8518, 0.9786, 0.4259], ["La", 0.1576, 0.4841, 0.7044], ["La", 0.6723, 0.8363, 0.7758], ["La", 0.6896, 0.4805, 0.8286], ["O", 0.3219, 0.4136, 0.8513], ["La", 0.9262, 0.6641, 0.9259], ["La", 0.6922, 0.151, 0.8818], ["O", 0.3819, 0.1562, 0.9029], ["O", 0.5742, 0.2417, 0.1327], ["O", 0.8411, 0.0097, 0.1688], ["O", 0.817, 0.0493, 0.8018], ["O", 0.5011, 0.8873, 0.6778], ["O", 0.61, 0.9615, 0.921], ["O", 0.4022, 0.1274, 0.3562], ["Ca", 0.8712, 0.5884, 0.4958], ["Ca", 0.3064, 0.2465, 0.4708], ["O", 0.0208, 0.4897, 0.5664], ["O", 0.6086, 0.6436, 0.7551], ["La", 0.9415, 0.1611, 0.1233], ["O", 0.2642, 0.2721, 0.0659], ["Ca", 0.8486, 0.0562, 0.6189], ["O", 0.3288, 0.0942, 0.6581], ["Ca", 0.4798, 0.6046, 0.0651], ["Ca", 0.0989, 0.1929, 0.6688], ["La", 0.1709, 0.7568, 0.4145], ["Ca", 0.7021, 0.3876, 0.1099], ["O", 0.967, 0.7396, 0.4377], ["O", 0.1834, 0.9009, 0.9463], ["O", 0.311, 0.6289, 0.7068], ["O", 0.5033, 0.6535, 0.2361], ["Ca", 0.0775, 0.3546, 0.4596], ["O", 0.8173, 0.8227, 0.9271], ["O", 0.2361, 0.3783, 0.3574], ["La", 0.4611, 0.8167, 0.3264], ["La", 0.9703, 0.9599, 0.8609], ["O", 0.4799, 0.2685, 0.5288]]}, "structure_after_r2scan": {"lattice_angstrom": [[12.222, -0.506, 0.132], [-0.506, 12.025, 0.012], [0.132, 0.012, 11.966]], "sites_fractional": [["La", 0.2316, 0.4817, 0.9756], ["La", 0.0084, 0.0988, 0.3984], ["O", 0.933, 0.2356, 0.5488], ["Ca", 0.4298, 0.9944, 0.8279], ["Ca", 0.5969, 0.4892, 0.4962], ["O", 0.8241, 0.2477, 0.0126], ["La", 0.4922, 0.0405, 0.5433], ["Ca", 0.886, 0.3843, 0.6686], ["O", 0.1026, 0.5897, 0.8837], ["O", 0.3479, 0.9226, 0.4567], ["La", 0.1962, 0.7622, 0.8041], ["O", 0.3013, 0.9101, 0.1989], ["La", 0.9227, 0.8426, 0.2542], ["Ca", 0.7949, 0.3225, 0.3985], ["O", 0.792, 0.8569, 0.6402], ["O", 0.0252, 0.7421, 0.1096], ["O", 0.5353, 0.4158, 0.6791], ["La", 0.3846, 0.2538, 0.7487], ["O", 0.0618, 0.075, 0.9738], ["O", 0.5918, 0.9318, 0.3909], ["Ca", 0.7185, 0.8252, 0.4716], ["Ca", 0.6488, 0.2779, 0.6312], ["La", 0.2373, 0.0604, 0.043], ["O", 0.015, 0.0163, 0.656], ["O", 0.175, 0.8059, 0.6068], ["O", 0.9272, 0.4638, 0.3442], ["O", 0.603, 0.4501, 0.0095], ["O", 0.859, 0.5291, 0.8195], ["Ca", 0.4372, 0.5491, 0.7619], ["O", 0.7466, 0.3093, 0.7883], ["La", 0.3482, 0.5384, 0.3005], ["O", 0.6689, 0.4146, 0.2994], ["Ca", 0.7122, 0.8783, 0.0692], ["O", 0.6489, 0.1849, 0.4533], ["Ca", 0.2015, 0.3005, 0.2014], ["Ca", 0.6669, 0.6085, 0.26], ["La", 0.9389, 0.3869, 0.9313], ["La", 0.2237, 0.7685, 0.091], ["O", 0.3241, 0.6531, 0.9815], ["Ca", 0.7329, 0.0609, 0.3193], ["O", 0.0149, 0.7987, 0.7989], ["O", 0.7682, 0.7584, 0.2005], ["La", 0.5269, 0.2625, 0.316], ["Ca", 0.9767, 0.8293, 0.6071], ["Ca", 0.2036, 0.9981, 0.5712], ["Ca", 0.3687, 0.7755, 0.5855], ["O", 0.192, 0.6437, 0.2419], ["O", 0.3597, 0.6954, 0.4182], ["O", 0.0801, 0.3853, 0.0843], ["O", 0.0373, 0.3454, 0.7748], ["O", 0.5504, 0.1485, 0.7354], ["O", 0.8781, 0.1974, 0.2939], ["O", 0.1136, 0.9401, 0.3925], ["O", 0.7556, 0.4255, 0.5523], ["O", 0.8754, 0.5134, 0.0685], ["O", 0.3441, 0.4359, 0.1243], ["La", 0.4519, 0.2975, 0.0427], ["Ca", 0.2714, 0.0568, 0.3237], ["O", 0.1101, 0.1259, 0.2189], ["O", 0.691, 0.6448, 0.4401], ["La", 0.0151, 0.5399, 0.1967], ["O", 0.2428, 0.3425, 0.6511], ["O", 0.1607, 0.1678, 0.4881], ["O", 0.8488, 0.968, 0.4204], ["La", 0.1479, 0.4963, 0.6942], ["La", 0.6596, 0.838, 0.7879], ["La", 0.6741, 0.4828, 0.8291], ["O", 0.3737, 0.4101, 0.879], ["La", 0.9216, 0.6772, 0.9399], ["La", 0.6838, 0.1476, 0.8943], ["O", 0.3701, 0.1558, 0.9246], ["O", 0.5964, 0.226, 0.1329], ["O", 0.8319, 0.9923, 0.1591], ["O", 0.7992, 0.0521, 0.7931], ["O", 0.5006, 0.8817, 0.6796], ["O", 0.5989, 0.9571, 0.9281], ["O", 0.4018, 0.1597, 0.4311], ["Ca", 0.8662, 0.5783, 0.4766], ["Ca", 0.2991, 0.3027, 0.4772], ["O", 0.0152, 0.5049, 0.5718], ["O", 0.5796, 0.6492, 0.8452], ["La", 0.9462, 0.1513, 0.1175], ["O", 0.3406, 0.1893, 0.1756], ["Ca", 0.8385, 0.0518, 0.6093], ["O", 0.3319, 0.0739, 0.6813], ["Ca", 0.492, 0.6007, 0.0264], ["Ca", 0.0851, 0.2055, 0.6609], ["La", 0.1656, 0.7665, 0.4085], ["Ca", 0.7268, 0.3714, 0.1223], ["O", 0.9689, 0.7345, 0.418], ["O", 0.265, 0.9015, 0.93], ["O", 0.3009, 0.6357, 0.7038], ["O", 0.4998, 0.6693, 0.2037], ["Ca", 0.0431, 0.3757, 0.4446], ["O", 0.8112, 0.8274, 0.9253], ["O", 0.2008, 0.4015, 0.3542], ["La", 0.449, 0.8344, 0.3052], ["La", 0.9521, 0.969, 0.8507], ["O", 0.446, 0.4146, 0.4031]]}, "run_times": ["r²SCAN and HSE06 on the channel's crystal in our DFT code (8 atoms): 8 s on 16 vCPUs (Intel Xeon).", "melt, quench and vibrations of the glass with PET-MAD, 6 runs (99 atoms): 1,906 to 2,664 s each on 4 vCPUs (AMD EPYC).", "r²SCAN relaxation of the glass in our DFT code, 6 runs (99 atoms): 201 to 595 s each on 16 vCPUs (AMD EPYC).", "levels of the glass in our DFT code, once with HSE06 and twice with dielectric-dependent PBE0, 6 runs (99 atoms): 333 to 953 s each on 16 vCPUs (AMD EPYC, Intel Xeon).", "melt and quench of the insulator on the channel with PET-MAD, 10 runs (270 atoms): 987 to 1,570 s each on 16 vCPUs (AMD EPYC, Intel Xeon).", "r²SCAN relaxation of the stack in our DFT code, 10 runs (366 atoms): 241 to 545 s each on 16 vCPUs (AMD EPYC, Intel Xeon)."]}